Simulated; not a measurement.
{"formula": "NiSnTe4", "space_group": "P2/m", "property": "relaxed structure and formation energy", "method": {"name": "r²SCAN+rVV10", "program": "our DFT code"}, "notes": ["A learned potential took the relaxation's first steps, and DFT finished it. No distortion of lower symmetry was looked for, except any that an order of spins or orbitals brings, so the crystal may be unstable against one.", "The values with spin–orbit coupling rest on a further run, with no atom moved. All the others leave it out.", "The hull is built from a list of measured and predicted phases of these elements, in the same method. Most of those were relaxed by a learned potential and then loosely by DFT, which in a few left the potential's cell as it was.", "In our tests the cohesive energies of 22 transition metals missed by 0.4 eV per atom on average, and a compound carries its elements' errors in proportion.", "The states at the Fermi level are averaged over about 0.1 eV.", "A label such as Te1 counts that element's sites, in the structure's order.", "The formation energy is relative to ferromagnetic fcc Ni, grey Sn and trigonal Te.", "Our list of phases has no other structure of this formula, so none was compared."], "structure": {"cell": {"a": 5.719, "b": 3.982, "c": 7.11, "beta": 93.17}, "sites": [["Ni", "1a", 0, 0, 0], ["Sn", "1f", 0, 0.5, 0.5], ["Te", "2m", 0.317, 0, 0.336], ["Te", "2n", 0.2281, 0.5, 0.8806]], "relaxed_in": "r²SCAN+rVV10", "before_relaxation": {"source": "a calculated one from the Alexandria database", "space_group": "P2/m", "cell": {"a": 5.41, "b": 4.091, "c": 7.337, "beta": 91.17}, "sites": [["Ni", "1a", 0, 0, 0], ["Sn", "1f", 0, 0.5, 0.5], ["Te", "2m", 0.2944, 0, 0.2927], ["Te", "2n", 0.2585, 0.5, 0.8663]]}}, "values": {"formation_energy_eV_per_atom": -0.155, "energy_above_hull_meV_per_atom": 65, "cohesive_energy_eV_per_atom": 3.22, "band_gap_eV": 0.0, "states_at_fermi_level_per_eV_per_atom": 0.37, "unenhanced_sommerfeld_coefficient_mJ_per_K2_per_mol_of_atoms": 0.88, "density_g_per_cm3": 7.07, "volume_Å3_per_atom": 26.94, "magnetic_order": "none", "formation_energy_with_spin_orbit_eV_per_atom": -0.153, "band_gap_with_spin_orbit_eV": 0.0, "states_at_fermi_level_with_spin_orbit_per_eV_per_atom": 0.38, "dimensions_of_bonding": 3, "is_polar": false, "nearest_neighbours_Å": {"Ni–Te": 2.55, "Sn–Te": 2.94}, "neighbours": {"Ni": "6 Te (4 at 2.55 and 2 at 2.92 Å) [NiTe₆ octahedron, uneven bonds, angles 77 to 103°]", "Sn": "6 Te (2 at 2.94 and 4 at 2.97 Å) [SnTe₆ octahedron, angles 84 to 96°]", "Te1": "1 Ni at 2.92 Å, 2 Sn at 2.97 Å and 1 Te at 3.05 Å", "Te2": "2 Ni at 2.55 Å (103° apart), 1 Sn at 2.94 Å and 1 Te at 3.19 Å"}, "shortest_distances_of_other_pairs_Å": {"Ni–Ni": 3.98, "Sn–Sn": 3.98}, "lowest_mixture_of_other_formulas": [{"formula": "NiTe2", "space_group": "P-3m1", "share_of_atoms": 0.5, "formation_energy_eV_per_atom": -0.245, "structure_is_from": "the Materials Project"}, {"formula": "Sn3Te4", "space_group": "R-3m", "share_of_atoms": 0.389, "formation_energy_eV_per_atom": -0.252, "structure_is_from": "Alexandria"}, {"formula": "Te", "share_of_atoms": 0.111}], "energy_above_that_mixture_meV_per_atom": 65}, "repeats": [{"of": "relaxation and ground state", "report": ["VASP relaxed NiSnTe₄ again in r²SCAN+rVV10, from our DFT code's structure but with its own starting spins, with VASP's own PAW files and energies of the elements. Our DFT code's values are in brackets.", "It has space group P2/m, with a = 5.705 Å (5.719 Å), b = 3.993 Å (3.982 Å), c = 7.119 Å (7.110 Å), β = 93.14° (93.17°), and no atom shifted by more than 0.013 Å within the cell.", "Formation energy: −0.152 eV per atom (−0.155).", "Volume: 26.98 Å³ per atom (26.94).", "Gap: 0.00 eV (0.00)."], "run_times": {"this_calculation": ["The learned potential PET-OMat, finite-difference Hessian to precondition DFT's relaxation, 2 runs (6 atoms): 10 to 11 s each on 4 vCPUs (AMD EPYC)."]}}], "notes_on_the_results": {"notes": ["Through its 6 Te, Ni shares edges with 2 Ni and 4 Sn. Through its 6 Te, Sn shares edges with 4 Ni and 2 Sn.", "The crystal's strongest bonds, judged by their lengths, formed layers before its relaxation, and now form a three-dimensional network. A bond that joins them, Te–Te, has shortened from 3.73 to 3.05 Å.", "No lower state came from starting with parallel or opposed spins. The first, coarse run had moments, which died in the relaxation."], "on_the_method": {"known_error": "On compounds with a large volume per atom in our tests, it missed measured formation enthalpies by 0.06 eV per atom and volumes by 1.7% on average. Its competing phases and elements may have used any of our builds. Put on one zero, their energies agreed within 0.13 meV per atom in nine of ten, but about one magnetic run in fifty ended in another state."}}, "run_times": {"relaxation_and_ground_state": ["The learned potential PET-OMat, first guess at the structure, which DFT may not use (6 atoms): 9 s on 4 vCPUs (AMD EPYC).", "Our DFT code, r²SCAN+rVV10 single point, 9 runs (6 atoms): from 11 s (200 k-points, light settings) to 20 s (200 k-points, spin-polarised, light settings) on 4 vCPUs (AMD EPYC), summing to 2.1 min.", "Our DFT code, r²SCAN+rVV10 single point, 6 runs: from 8 s to 10 s (both of those: 12 atoms, 100 k-points, spin-polarised, light settings) on 16 vCPUs (AMD EPYC), summing to 54 s.", "Our DFT code, r²SCAN+rVV10 relaxation, 3 runs (6 atoms): from 14 s (560 k-points, 8 steps) to 29 s (240 k-points, spin-polarised, 13 steps) on 16 vCPUs (AMD EPYC), summing to 70 s.", "Our DFT code, r²SCAN+rVV10 single point with band energies (6 atoms, 280 k-points, bands at 388 k-points): 8 s on 16 vCPUs (AMD EPYC).", "Our DFT code, r²SCAN+rVV10 single point with density of states (6 atoms, 120 k-points, 960-point k-mesh for the density of states): 9 s on 16 vCPUs (AMD EPYC).", "Our DFT code, r²SCAN+rVV10+SOC single point with density of states (6 atoms, 120 k-points, 960-point k-mesh for the density of states): 27 s on 16 vCPUs (AMD EPYC).", "Together these used 54 vCPU-minutes."]}}